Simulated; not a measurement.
{"formula": "KPbRhBr6", "space_group": "P-31c", "property": "electric field gradients and quadrupole couplings", "method": {"name": "r²SCAN+rVV10", "program": "dft", "known_error": "In our tests on 74 crystals, 83 quadrupole couplings of various elements lay typically 10% from the measured ones, and within 25% four times in five, though small ones can be far off."}, "notes": ["The gradients are for atoms at rest. Vzz is the tensor's principal value of largest size. A coupling is the size of eQVzz/h, for the isotope's tabulated quadrupole moment Q (Stone, IAEA, INDC(NDS)-0833, 2021).", "Spin–orbit coupling is left out, which can move the gradients at and beside Pb. In our tests it moved some heavy elements' by next to nothing, and Bi's in Bi₂Se₃ by over half.", "We haven't compared a gradient at Pb with measurement, so the known error doesn't cover it.", "The remaining notes are on the crystal's structure and ground state.", "In our tests on compounds of Rh, Ir, Pd, Pt or Au with oxygen or a halogen, the gap in r²SCAN+rVV10 was typically 30 to 50% narrower than HSE06's, which may itself be too wide."], "structure": {"cell": {"a": 7.323, "c": 12.723}, "sites": [["K", "2b", 0, 0, 0], ["Pb", "2c", "1/3", "2/3", 0.25], ["Rh", "2d", "2/3", "1/3", 0.25], ["Br", "12i", 0.0545, 0.3957, 0.6336]], "relaxed_in": "r²SCAN+rVV10", "starting_structure": "a calculated one from the Alexandria database"}, "values": {"sites": {"K": {"Vzz_1e21_V_per_m2": -0.072, "asymmetry": 0.0, "isotope": "39K", "quadrupole_coupling_size_MHz": 0.105, "highest_NQR_line_MHz": 0.052}, "Pb": {"Vzz_1e21_V_per_m2": 12.5, "asymmetry": 0.0}, "Rh": {"Vzz_1e21_V_per_m2": 0.84, "asymmetry": 0.0}, "Br": {"Vzz_1e21_V_per_m2": 35.2, "asymmetry": 0.56, "Vzz_axis": "towards a neighbouring Rh", "isotope": "79Br", "quadrupole_coupling_size_MHz": 263, "highest_NQR_line_MHz": 138}}}, "ground_state": {"method": "r²SCAN+rVV10", "program": "dft", "energy_above_hull_meV_per_atom": 77, "magnetic_order": "none"}, "notes_on_the_results": {"notes": ["By Löwdin's projections, Br's p orbital along the axis of Vzz holds 1.60 electrons, and the two across it 1.89 each on average. These counts move charge from anions to cations, so they compare only between sites with like neighbours, and to about 0.03 electron. In our tests such counts followed large changes of a gradient, but not always those of about 10%."]}, "run_times": {"this_property": ["r²SCAN+rVV10 single point with electric field gradients (18 atoms, 75 k-points): 9 s on 16 vCPUs (Intel Xeon).", "r²SCAN+rVV10 single point (18 atoms, 75 k-points): 21 s on 16 vCPUs (Intel Xeon).", "Together these used 8.0 vCPU-minutes."]}}